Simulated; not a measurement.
{"formula": "C14H12CuN4O4", "space_group": "P2_1/c", "property": "band gap and magnetic moments under pressure", "method": {"name": "r²SCAN+rVV10, from cells of slightly less and more volume with the shape and atoms relaxed, at 0 K", "program": "dft", "known_error": "In our tests of r²SCAN on nine mostly stiff crystals without moments, the gap's dE/d ln V was on average 1.0 eV from the measured one and its dE/dP 7 meV per GPa, though a soft crystal's error per GPa can be many times that, and those tests say nothing of a magnet's slopes."}, "notes": ["Its molecules, chains or layers are only weakly bound to one another, so the modulus, and any slope per GPa, is rough.", "The remaining notes are on the crystal's structure and ground state.", "r²SCAN binds monovalent Cu in oxides too weakly against divalent Cu and the metal, by about 0.1 eV for each Cu atom in our test against measurement. So it makes Cu₂O unstable against CuO and Cu, though the real one is stable.", "Without a U, the gap in r²SCAN+rVV10 of a compound with moments on an open d shell can be several times too narrow.", "r²SCAN+rVV10 can choose the wrong magnetic order, or give one to a crystal that really has none."], "caution": "Some of these results are doubtful; see the notes after them.", "values": {"gap_slope_with_pressure_meV_per_GPa": -15.3, "gap_slope_with_log_volume_eV": 0.24, "least_direct_gap_slope_with_log_volume_eV": 1.25, "log_moment_slope_with_log_volume": null, "hydrostatic_bulk_modulus_GPa": 15.7}, "structure": {"cell": {"a": 8, "b": 10.231, "c": 8.489, "beta": 107.49}, "sites": [["Cu", "2a", 0, 0, 0], ["C", "4e", 0.0422, 0.2421, 0.9134], ["C", "4e", 0.2291, 0.5019, 0.2867], ["C", "4e", 0.3206, 0.0026, 0.4769], ["C", "4e", 0.3266, 0.6417, 0.4854], ["C", "4e", 0.384, 0.0369, 0.3478], ["C", "4e", 0.4346, 0.6502, 0.3883], ["C", "4e", 0.4365, 0.5329, 0.1286], ["O", "4e", 0.0525, 0.6457, 0.6567], ["O", "4e", 0.1402, 0.2436, 0.0575], ["N", "4e", 0.1997, 0.5489, 0.4212], ["N", "4e", 0.3696, 0.5618, 0.2615], ["H", "4e", 0.0321, 0.1717, 0.3327], ["H", "4e", 0.1596, 0.0769, 0.7097], ["H", "4e", 0.1808, -0.0004, 0.4579], ["H", "4e", 0.2947, 0.0652, 0.2294], ["H", "4e", 0.3301, 0.6944, 0.596], ["H", "4e", 0.451, 0.2092, 0.103]], "relaxed_in": "r²SCAN+rVV10", "starting_structure": "a measured one from the Crystallography Open Database"}, "ground_state": {"method": "r²SCAN+rVV10", "program": "dft", "energy_above_hull_meV_per_atom": 240, "band_gap_eV": 1.83, "magnetic_order": "ferromagnetic", "kind_of_order_is_decided_in_this_method": false}, "notes_on_the_results": {"notes": ["With 2% less and more volume (steps of 0.02 in ln V), and the shape and atoms relaxed, in the same magnetic order, the pressure changes by +0.34 and −0.29 GPa, which is a bulk modulus of 15.7 GPa. Each 1% of volume changes a by 0.16%, b by 0.64% and c by 0.16%, and the angles too.", "The r²SCAN+rVV10 gap changes by −5 meV when squeezed and by +5 meV when stretched, so dE/d ln V is 0.24 eV and dE/dP is −15.3 meV per GPa.", "The least direct gap changes by −26 meV when squeezed and by +24 meV when stretched, so its dE/d ln V is 1.25 eV and its dE/dP is −80.1 meV per GPa.", "The moments are too weak for a slope, at 0.034 μB per atom. From the squeezed cell to the stretched one, the integral of the spin density's size is 0.034, 0.034 and 0.034 μB per atom.", "A slope of under 1 eV in the volume is within the method's error, so even its sign is unsure.", "The remaining notes are on the crystal's structure and ground state.", "The magnetic order is undecided, since the lowest states are too close to rank with confidence."]}, "run_times": {"this_property": ["r²SCAN+rVV10 relaxation in a fixed cell, 9 runs (70 atoms, 60 k-points, spin-polarised): from 73 s (1 step) to 4.3 min (9 steps) on 16 vCPUs (Intel Xeon), summing to 26 min.", "r²SCAN+rVV10 single point with band energies, 3 runs (70 atoms, 60 k-points, bands at 59 k-points, spin-polarised): 1.8 to 2.9 min each on 16 vCPUs (Intel Xeon), summing to 6.8 min.", "Together these used 8.8 vCPU-hours."]}}